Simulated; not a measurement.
{"property": "formation energy and charge levels of a defect in a 2D semiconductor or insulator", "host": "monolayer h-BN (honeycomb)", "formula": "BN", "defect": "an adatom of Cu", "symbol": "Cu_ad", "series": ["Adatoms on monolayer h-BN, with what is put in changing", "Monolayers with Cu as an adatom, with the host changing"], "method": "Plane-wave PAW DFT in our DFT code, on a free-standing monolayer that repeats only in its plane, with no symmetry and no vibrations. r²SCAN+rVV10 made 67 rough relaxations in a cell of 50 sites at one k-point, from different sites, remade bonds, random moves and net spins, and from the lowest neutral shapes among 120 relaxations in the learned potential PET-MAD and in another. r²SCAN+rVV10 relaxed the lowest few at each charge in the main cell of 162 sites at Γ, and HSE06, which has no dispersion here, relaxed the lowest few of those, and each charge's shape at the next. r²SCAN+rVV10 also tried HSE06's lowest. rev-vdW-DF2 relaxed only r²SCAN+rVV10's lowest, or failing that HSE06's. Each of these three functionals has its own lattice, which is held. Forces were brought under 0.025 eV/Å. The charges from −2 to +2 were tried. The screened hybrid is a single point on HSE06's structure. It is r²SCAN with a share of exact exchange that follows the sheet's calculated screening, from 18% at short range to 100% at long range. Spin–orbit coupling is only in the values that name it, which are single points with any moment along the normal. Each listed charge's lowest state in the main cell was tested by our DFT code's search for lower electronic states. A charged cell is corrected to a lone defect by our own form of the dielectric-slab correction (after Komsa and others, Phys. Rev. X 4, 031044), with r²SCAN+rVV10's static polarisabilities and the far atoms' potentials.", "lab_check_and_known_error": "This kind missed its lab check for levels, sites and ionisation energies, and passed it for the type of doping. The levels were measured by tunnelling in Mo and W dichalcogenides on substrates, while these sheets are free, and are themselves uncertain by 0.1 to 0.35 eV. With spin–orbit shifts added, HSE06's one-electron levels missed 21 measured depths by 0.30 eV on average (14% of the gap, against a mark of 10%), mostly by being shallower, and ordered 87% of clearly different pairs rightly. Its charge transition levels missed 12 by 0.29 eV (15%), the screened hybrid's by 0.27 (14%), and both ordered only 55% rightly. HSE06 had the measured type of doping in 24 of 26 cases, and the site, shape or spin in 10 of 14, some of them measured on thicker crystals, and two hosts' ionisation energies missed by 3% on average. Before doubtful measurements were set aside those were 25 of 29, 10 of 15 and, for three hosts, 6%. No formation energy was checked against a measurement. In r²SCAN+rVV10, and mostly in Mo and W dichalcogenides, a cell about twice as large moved formation energies and levels by 0.02 eV on average (under 1% of the mean energy or gap), though a shallow carrier's can move by 0.2. In that functional VASP repeated 49 formation energies to 0.02 eV on average (0.7% of their mean size), and 99 levels to under 0.01 eV (0.3% of the gap). In 59 cases from across this kind, a search with three times the starts found an HSE06 state that was over 0.1 eV lower (4% of a typical gap) at 10 of 195 charges, by up to 0.85 eV, though at none in a Mo or W dichalcogenide.", "definitions": "A defect counts as named while its guests stay near their sites and no other atom leaves its own by most of a bond. Other defects of the same atoms, such as swaps, weren't searched in full. Charge transition levels are thermodynamic, between the lowest shapes and spins found at each charge, and include the weakly screened energy of charging a sheet in vacuum. Of the band gaps, only the screened hybrid's and G₀W₀'s have that energy too, so a level just beyond another method's edge (a negative depth) can be inside a free sheet's gap. The screened hybrid's depths can be a few tenths of an eV too large, as its gap is mostly wider than G₀W₀'s and lacks spin–orbit coupling. A substrate or a dielectric would narrow the gap, and make donors and acceptors shallower. A carrier spreads over the cell if its mean weight on the outer half of the atoms is over 60% of that on all. A charge that is only such a carrier isn't counted, and a method that doesn't hold a charge has no value for its levels. A defect that is positive at mid-gap acts as a donor, and one that is negative as an acceptor, while a neutral one may still be a deep trap. There two charges are given where a level lies within 0.1 eV, and a neutral defect's spread carrier counts as given up. The screening length is 2π times the in-plane polarisability. One-electron levels are Kohn–Sham eigenvalues above that method's valence band, aligned by the far atoms with no charge correction. They're among the ten bands on either side of the last filled one, less those that spread over the cell. Without spin or spin–orbit coupling each holds two electrons. HSE06's solid reservoirs have r²SCAN+rVV10's cells, which are scaled to its own minimum unless they hold layers, chains or molecules. In a limit that is rich in one of the host's elements, the monolayer sets the other's, and no further compound is considered. A method in which the monolayer is unstable against its elements has no such limits. Heights count from the bent sheet, and nearest atoms are in Å from the defect's middle, with z along the normal. Moments are Hirshfeld's. A small v is a vacancy.", "notes": ["The bottom of this sheet's conduction band is a weakly bound state near the vacuum level, so depths from it are less sure.", "At the charge +2, r²SCAN+rVV10 didn't hold a further hole at the defect.", "At the charge -2, r²SCAN+rVV10 didn't hold a further electron at the defect."], "host_values": {"lattice_constants_Å": {"HSE06": [2.495], "r²SCAN+rVV10": [2.499], "rev-vdW-DF2": [2.509]}, "bonds_in_HSE06_Å": {"B–N": [1.44]}, "band_gap_eV": {"HSE06": 5.67, "screened hybrid": 7.72, "r²SCAN+rVV10": 5.21, "rev-vdW-DF2": 4.36, "r²SCAN+rVV10 with spin–orbit coupling": 5.21, "G₀W₀ from r²SCAN, on HSE06's structure": 7.34}, "valence_band_from_the_vacuum_eV": {"HSE06": -6.57, "screened hybrid": -7.85, "r²SCAN+rVV10": -6.04, "rev-vdW-DF2": -5.97, "r²SCAN+rVV10 with spin–orbit coupling": -6.04}, "static_screening_length_in_r²SCAN+rVV10_Å": 8.6, "formation_energy_eV_per_formula_unit": {"HSE06": -2.67, "r²SCAN+rVV10": -2.69, "rev-vdW-DF2": -2.55}}, "formation_energy_when_neutral_eV": {"from fcc Cu": {"HSE06": 3.04, "r²SCAN+rVV10": 3.55, "rev-vdW-DF2": 3.23}}, "energy_released_as_the_free_neutral_atom_joins_the_sheet_eV": {"HSE06": 0.04, "r²SCAN+rVV10": 0.59, "rev-vdW-DF2": 0.37}, "charge_with_the_Fermi_level_at_mid_gap": {"HSE06": "0", "screened hybrid": "0", "r²SCAN+rVV10": "0", "rev-vdW-DF2": "0"}, "charges_stable_within_the_gap": {"HSE06": [1, 0, -1], "screened hybrid": [1, 0, -1]}, "charge_transition_levels": [{"transition": "(+1/0)", "from_the_vacuum_eV": {"HSE06": -5.15, "screened hybrid": -5.24, "r²SCAN+rVV10": -5.33, "rev-vdW-DF2": -5.57, "r²SCAN+rVV10 with spin–orbit coupling": -5.33}, "above_the_valence_band_eV": {"HSE06": 1.42, "screened hybrid": 2.61, "r²SCAN+rVV10": 0.71, "rev-vdW-DF2": 0.4, "r²SCAN+rVV10 with spin–orbit coupling": 0.71}, "below_the_conduction_band_eV": {"HSE06": 4.25, "screened hybrid": 5.11, "r²SCAN+rVV10": 4.5, "rev-vdW-DF2": 3.96, "r²SCAN+rVV10 with spin–orbit coupling": 4.5}}, {"transition": "(0/-1)", "from_the_vacuum_eV": {"HSE06": -1.85, "screened hybrid": -1.79, "r²SCAN+rVV10": -1.96, "rev-vdW-DF2": -2.49, "r²SCAN+rVV10 with spin–orbit coupling": -1.96}, "above_the_valence_band_eV": {"HSE06": 4.72, "screened hybrid": 6.05, "r²SCAN+rVV10": 4.08, "rev-vdW-DF2": 3.49, "r²SCAN+rVV10 with spin–orbit coupling": 4.08}, "below_the_conduction_band_eV": {"HSE06": 0.95, "screened hybrid": 1.67, "r²SCAN+rVV10": 1.12, "rev-vdW-DF2": 0.88, "r²SCAN+rVV10 with spin–orbit coupling": 1.12}}], "agreement_of_the_methods": "HSE06, r²SCAN+rVV10 and rev-vdW-DF2 agree on the sign of the formation energy from the elements, and span 0.51 eV, or 14% of the largest. HSE06, screened hybrid, r²SCAN+rVV10 and rev-vdW-DF2 agree on its charge at mid-gap. From the vacuum, the 4 functionals' (+1/0) levels span 0.42 eV, or 7% of HSE06's gap. From the vacuum, the 4 functionals' (0/-1) levels span 0.70 eV, or 12% of HSE06's gap.", "states": [{"charge": 1, "method": "HSE06", "net_spin_μB": 0, "structure": "One Cu lies 1.81 Å from the sheet's middle plane, in a hollow, with 3 N at 2.25 (×2) and 2.28 Å and 3 B at 2.33 and 2.35 (×2) Å. The sheet bends by 0.2 Å across the cell.", "Bader_charges_e": ["Cu +0.72"], "one_electron_levels_in_the_gap_eV": {"HSE06": ["2.21: empty, 81% on Cu, 12% on N, 7% on B", "5.06: empty, 52% on B, 27% on N, 20% on Cu", "5.09: empty, 53% on B, 27% on N, 19% on Cu", "5.55: empty, 64% on B, 31% on N, 5% on Cu"], "r²SCAN+rVV10 with spin–orbit coupling": ["1.39 (×2): empty", "4.30 (×4): empty", "4.81 (×2): empty", "5.04 (×4): empty", "5.17 (×4): empty"]}, "charge_correction_eV": 0.96, "nearest_atoms": ["Cu 0.00 0.00 1.99", "N -1.24 0.69 0.25", "N 1.26 0.69 0.25", "N 0.01 -1.47 0.25", "B 0.01 1.45 0.16", "B -1.27 -0.76 0.17", "B 1.28 -0.76 0.17"], "next_states_found": [{"higher_by_eV": {"HSE06": 0.04}, "net_spin_μB": 0, "structure": "One Cu lies 2.12 Å from the sheet's middle plane, in line with a site of N along the normal, with 1 N at 1.94 Å and 3 B at 2.58 Å. The sheet bends by 0.2 Å across the cell."}]}, {"charge": 0, "method": "HSE06", "net_spin_μB": 1, "structure": "One Cu lies 2.37 Å from the sheet's middle plane, in line with a site of N along the normal, with 1 N at 2.31 Å.", "largest_moments_μB": ["Cu 0.82", "N 0.06"], "Bader_charges_e": ["Cu +0.00"], "one_electron_levels_in_the_gap_eV": {"HSE06": ["0.07 (×2): up, filled, 98% on Cu", "0.11 (×2): up, filled, 95% on Cu", "0.30: up, filled, 83% on Cu, 14% on N", "2.50: up, filled, 84% on Cu, 10% on N, 6% on B", "0.18 (×2): down, filled, 98% on Cu", "0.21 (×2): down, filled, 96% on Cu", "0.52: down, filled, 88% on Cu, 9% on N", "4.34: down, empty, 76% on Cu, 14% on N, 10% on B"], "r²SCAN+rVV10 with spin–orbit coupling": ["0.54: filled", "0.57: filled", "0.62 (×2): filled", "0.79: filled", "0.82: filled", "0.88 (×2): filled", "0.95: filled", "1.11: filled", "2.16: filled", "3.72: empty", "4.99 (×2): empty", "5.18 (×2): empty"]}, "nearest_atoms": ["Cu 0.00 0.00 2.41", "N 0.00 0.00 0.10", "B -1.26 0.73 0.05", "B 0.00 -1.45 0.05", "B 1.26 0.73 0.05"], "next_states_found": [{"higher_by_eV": {"HSE06": 0.01}, "net_spin_μB": 1, "structure": "One Cu lies 3.22 Å from the sheet's middle plane, bridging two atoms, with 1 B at 3.28 Å and 1 N at 3.31 Å. No covalent bond's length joins the Cu to the sheet."}]}, {"charge": -1, "method": "HSE06", "net_spin_μB": 0, "structure": "One Cu lies 2.53 Å from the sheet's middle plane, in line with a site of B along the normal, with 1 B at 2.22 Å. The sheet bends by 0.3 Å across the cell.", "Bader_charges_e": ["Cu -0.50"], "one_electron_levels_in_the_gap_eV": {"HSE06": ["0.36 (×2): filled, 85% on N, 14% on B", "2.03 (×3): filled, 94% on Cu", "2.16 (×2): filled, 99% on Cu", "3.89: filled, 70% on Cu, 16% on N, 15% on B"], "r²SCAN+rVV10 with spin–orbit coupling": ["0.37 (×4): filled", "2.28 (×2): filled", "2.63 (×4): filled", "2.84 (×2): filled", "2.97 (×2): filled", "3.36 (×2): filled"]}, "charge_correction_eV": 1.01, "nearest_atoms": ["Cu 0.00 0.00 2.80", "B -0.01 0.00 0.58", "N -0.01 1.46 0.25", "N 1.25 -0.72 0.25", "N -1.27 -0.72 0.25"], "next_states_found": [{"higher_by_eV": {"HSE06": 0.17}, "net_spin_μB": 0, "structure": "One Cu lies 3.40 Å from the sheet's middle plane, in line with a site of B along the normal, with 1 B at 3.38 Å. No covalent bond's length joins the Cu to the sheet."}]}], "run_times": ["r²SCAN+rVV10 single point in our DFT code (50 atoms): 9 s on 4 vCPUs (AMD EPYC).", "r²SCAN+rVV10 rough relaxations of the search, up to eight in turn, in our DFT code, 16 runs (51 atoms): 44 to 4,742 s each on 4 vCPUs (AMD EPYC, Intel Xeon).", "relaxations with a learned potential, and not DFT (51 atoms): 9 s on one shared H100.", "relaxations with the learned potential PET-MAD, and not DFT (51 atoms): 110 s on 16 vCPUs (AMD EPYC).", "r²SCAN+rVV10 single point in our DFT code, 5 runs (162 to 163 atoms): 28 to 120 s each on 16 vCPUs (AMD EPYC).", "r²SCAN+rVV10 relaxation in our DFT code, 7 runs (163 atoms): 87 to 866 s each on 16 vCPUs (AMD EPYC, Intel Xeon).", "HSE06 single point in our DFT code (162 atoms): 16 s on one H200.", "HSE06 relaxation in our DFT code, 7 runs (163 atoms): 15 to 52 s each on one H200.", "HSE06 relaxation in our DFT code, 2 runs (163 atoms): 29 to 32 s each on one H100.", "HSE06 search for a lower electronic state in our DFT code, 3 runs (163 atoms): 40 to 47 s each on one H200.", "HSE06 search for a lower electronic state in our DFT code, 2 runs (163 atoms): 963 to 2,874 s each on 16 vCPUs (AMD EPYC, Intel Xeon).", "r²SCAN+rVV10 search for a lower electronic state in our DFT code, 4 runs (163 atoms): 114 to 387 s each on 16 vCPUs (AMD EPYC).", "screened hybrid single point in our DFT code (162 atoms): 33 s on one H200.", "screened hybrid single point with a search for a lower electronic state in our DFT code, 3 runs (163 atoms): 40 to 101 s each on one H200.", "rev-vdW-DF2 single point in our DFT code (162 atoms): 27 s on 16 vCPUs (AMD EPYC).", "rev-vdW-DF2 relaxation with a search for a lower electronic state in our DFT code, 3 runs (163 atoms): 122 to 510 s each on 16 vCPUs (AMD EPYC).", "r²SCAN+rVV10 spin–orbit single point in our DFT code (162 atoms): 14 s on one H200.", "r²SCAN+rVV10 spin–orbit single point with a search for a lower electronic state in our DFT code, 3 runs (163 atoms): 17 to 24 s each on one H200."]}